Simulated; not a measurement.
{"formula": "SrLaMnTiO6", "space_group": "P2/c", "property": "orbital make-up of the electronic states", "method": {"name": "r²SCAN+U (U = 1.7 eV on Mn and 1.4 eV on Ti), with Löwdin's projections of the states", "program": "our DFT code", "known_error": "In our tests on eleven compounds of Cr to Ni, VASP's U, which acts on other orbitals than our DFT code's, gave the d states 1 to 9 points more of the valence edge, in one made the lowest empty state another band's, and moved the d states' centre up by up to 0.4 eV and the anion's p down by up to 0.6 in the five where those were compared, while another choice of orbitals often changes a share by 10 to 60% of itself."}, "notes": ["Our DFT code projects the states on free atoms' orbitals, made orthogonal by Löwdin's method, and our own script averages over energy, so counts and shares are approximate.", "A shell's centre is the mean energy of the middle 80% of its filled states, over all its element's atoms, and its marks are the means around their 10% and 90% points. Its count includes its share of the bonds, so a formally empty shell has one too.", "What a shell has below the lowest energy that is counted, as in the 2s bands of N, O and F, is left out, so its count can be short.", "Energies are from the Fermi level, and states are counted down to −12 eV. A shell may have gaps between its marks, so its centre is a mean and needn't be a level. Weight in a distant band can pull a mark far out, and the centre too.", "The U lowers the filled states of the shell that it acts on and raises the empty ones, so these figures depend on its size.", "Densities of states are of both spins, and are converged to about 5%, except beside narrow peaks and in dips. Those at the Fermi level are averaged over about 0.1 eV, so beside a steep edge they take in its tail.", "The rest of the states lies in shells that aren't named, such as most elements' outer s, or in no orbital, as between the atoms. Most metals' empty p shells aren't projected on, so their neighbours' counts and shares take in part of that weight.", "The empty d shell of Sr is projected on for the shares, and not for the counts.", "The d shells of Sr and La are wide enough to take in part of the neighbours' states, so their weight in the filled states and at the Fermi level can be too high.", "The f shell of La is empty in the free atom, so its count is mixed in from other states, and its weight in the filled states and at the Fermi level depends much on the projection.", "The remaining notes are on the crystal's structure and ground state.", "r²SCAN+U can choose the wrong magnetic order, or give one to a crystal that really has none."], "caution": "The crystal's structure or ground state is in some doubt; see the notes after the results.", "values": {"filled_shells": {"La 5d": {"electrons_per_atom": 1.1, "centre_eV": -4.6, "lower_mark_eV": -6.3, "upper_mark_eV": -2.7}, "La 4f": {"electrons_per_atom": 0.2, "centre_eV": -3.66, "lower_mark_eV": -5.8, "upper_mark_eV": -2.5}, "Mn 3d": {"electrons_per_atom": 4.9, "centre_eV": -4.44, "lower_mark_eV": -6.5, "upper_mark_eV": -1.5}, "Ti 3d": {"electrons_per_atom": 1.9, "centre_eV": -5.22, "lower_mark_eV": -6.3, "upper_mark_eV": -3.5}, "O 2p": {"electrons_per_atom": 5.0, "centre_eV": -4.19, "lower_mark_eV": -6.2, "upper_mark_eV": -2.5}}, "states_at_the_fermi_level_per_eV_per_atom": 0.053, "mean_states_per_eV_per_atom_in_ranges_from_the_fermi_level": {"−1.5 to 0 eV": 0.066, "−0.3 to 0 eV": 0.055, "0 to 0.3 eV": 0.046, "0 to 1.5 eV": 0.13}, "shares_at_the_fermi_level_percent": {"Mn 3d": 50, "O 2p": 37, "Ti 3d": 4, "La 5d": 1, "the rest": 8}, "states_at_the_fermi_level_per_eV_per_atom_of_its_element": {"Sr 4d": 0.001, "La 5d": 0.004, "La 4f": 0.002, "Mn 3d": 0.27, "Ti 3d": 0.021, "O 2p": 0.032}}, "structure": {"cell": {"a": 7.858, "b": 11.044, "c": 5.53, "beta": 90.42}, "sites": [["Sr", "2e", 0, 0.1251, 0.25], ["Sr", "2f", 0.5, 0.1278, 0.25], ["La", "2e", 0, 0.6228, 0.25], ["La", "2f", 0.5, 0.6246, 0.25], ["Mn", "4g", 0.2507, 0.3744, 0.247], ["Ti", "4g", 0.2493, 0.1243, 0.756], ["O", "2e", 0, 0.3939, 0.25], ["O", "2e", 0, 0.8869, 0.25], ["O", "2f", 0.5, 0.366, 0.25], ["O", "2f", 0.5, 0.8579, 0.25], ["O", "4g", 0.2367, 0.2315, 0.0282], ["O", "4g", 0.2366, 0.2695, 0.551], ["O", "4g", 0.263, 0.016, 0.4722], ["O", "4g", 0.2634, 0.4809, 0.9562]], "relaxed_in": "r²SCAN+U (U = 1.7 eV on Mn and 1.4 eV on Ti)", "starting_structure": "a calculated one from the Materials Project"}, "ground_state": {"method": "r²SCAN+U", "program": "our DFT code", "energy_above_hull_meV_per_atom": 10, "magnetic_order": "ferromagnetic", "kind_of_order_is_decided_in_this_method": false}, "notes_on_the_results": {"notes": ["Within 1.5 eV of the Fermi level the density of states, per eV and atom and averaged over about 0.1 eV, is highest (0.32) at the upper end of that range. Within 1.5 eV of the Fermi level it is lowest (0.021) at the lower end of that range.", "The remaining notes are on the crystal's structure and ground state.", "Learned potentials relaxed some other structures of this formula and put them higher, and DFT didn't calculate them, so one may still be lower.", "The magnetic order is undecided, since the lowest states are too close to rank with confidence.", "The electrons with a U may settle in several states, and this is the lowest that a search found in this cell.", "The ground state's Fermi level lies about 1.6 eV above a gap of about 0.4 eV, with 4 electrons between them for every 40 atoms.", "The crystal comes out as a metal with its U, which suits insulators: a U favours moments, and an order of charges or orbitals that would open a gap can be missed."]}, "run_times": {"this_property": ["Our DFT code, r²SCAN+U single point with density of states, 2 runs (40 atoms, 140 k-points, 648-point k-mesh for the density of states, spin-polarised): 11 to 12 min each on 16 vCPUs (Intel Xeon).", "Of these, the runs added for the analysis of the shells (methods run: r²SCAN+U) used 3.1 vCPU-hours.", "Of these, the runs added for the analysis of the Fermi level (methods run: r²SCAN+U) used 3.3 vCPU-hours.", "A calculation may also rest on runs that weren't added for it."]}}